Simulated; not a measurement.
{"formula": "SrFe2B6", "space_group": "Immm", "property": "magnetic ground state among collinear orders", "method": {"name": "r²SCAN", "program": "dft", "known_error": "On metals of V to Ni other than oxides and halides in our tests, it told rightly whether a magnet has a net moment or is an antiferromagnet in 82 of 96, made strong magnets' net moments 14% too large on average, and gave moments to 13 of 22 that have no magnetic order. Its competing phases and elements may have used any of our builds. Put on one zero, their energies agreed within 0.13 meV per atom in nine of ten, but about one magnetic run in fifty ended in another state."}, "notes": ["The moments are spins alone, and a site's is that within a sphere whose radius is about 0.4 of its atom's shortest bond.", "r²SCAN puts the magnetic metals Cr, Fe and Co too low in energy beside many of their compounds, so one that has been made can seem unstable, most of all where that element is among its competing phases.", "Plain r²SCAN's moments in the antiferromagnetic metals that we tested were about right where the measured ones are large, but 1 to 2 μB too high where those are about 2 μB or less. Plain r²SCAN also gives moments, small or large, to many metals that have no magnetic order."], "caution": "Some of these results are doubtful; see the notes after them.", "values": {"magnetic_order": "antiferromagnetic", "kind_of_order_is_decided_in_this_method": true, "net_moment_μB_per_formula_unit": 0.0, "site_moments_μB": {"Fe": [1.63, -1.63]}, "list_of_orders": [{"order": "the ground state's order (spins opposed in none of the Fe–Fe pairs at 2.64 Å, half at 3.93 Å and all at 6.58 Å)", "energy_meV_per_magnetic_atom": -72}, {"order": "spins opposed in none of the Fe–Fe pairs at 2.64 Å, half at 3.93 Å and none at 6.58 Å", "energy_meV_per_magnetic_atom": -69}, {"order": "spins opposed in none of the Fe–Fe pairs at 2.64 Å, all at 3.93 Å and none at 6.58 Å", "energy_meV_per_magnetic_atom": -56}, {"order": "spins opposed in all of the Fe–Fe pairs at 2.64 Å, all at 3.93 Å and none at 6.58 Å", "energy_meV_per_magnetic_atom": -51}, {"order": "parallel spins", "energy_meV_per_magnetic_atom": 0}]}, "structure": {"cell": {"a": 3.072, "b": 6.569, "c": 8.306}, "sites": [["Sr", "2a", 0, 0, 0], ["Fe", "4j", 0.5, 0, 0.3415], ["B", "4h", 0, 0.1346, 0.5], ["B", "8l", 0, 0.2317, 0.3028]], "relaxed_in": "r²SCAN", "starting_structure": "a calculated one from the Alexandria database"}, "ground_state": {"method": "r²SCAN", "program": "dft", "energy_above_hull_meV_per_atom": 143}, "notes_on_the_results": {"notes": ["By their coarse meshes of k-points, the list's energies can be several meV off.", "Spins are parallel out to 3.07 Å, and opposed in half of the Fe–Fe pairs at 3.93 Å and in none at 4.05 Å. The spins form (011) layers 1.6 to 3.5 Å apart, two up and two down.", "This is the lowest state found from 17 collinear starts. The list's distances and energies, per Fe, are from rougher runs with fewer k-points, on the structure relaxed from parallel spins. With the two compared states relaxed and with the full k-points, this state lies 79 meV per Fe below parallel spins. The list leaves out further states, from −8.8 up.", "By our own fit to the orders' energies, the couplings compete. So a non-collinear order, which this search leaves out, may be lower.", "In its magnetic order, a distortion strains the crystal by up to 0.3% and shifts atoms by up to 0.03 Å, which is averaged out in the structure that is given."]}}